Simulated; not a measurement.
{"formula": "C7H10F6O3", "space_group": "P2_1", "property": "Bader charges", "method": {"name": "r²SCAN+rVV10, with Bader's analysis of the density", "program": "our DFT code", "known_error": "In our tests on over 100 crystals, our DFT code's and VASP's mean charges of an element differed by 0.01 e in the median, and by about 0.3 e at most, in perchlorates, where our DFT code's match a calculation with all the electrons."}, "notes": ["Sites are numbered by element in the order of the structure's list, and are given only where an element's atoms differ by 0.05 e or more.", "A Bader charge is not an oxidation state: in a salt it's usually smaller, and in an alloy it also counts how the atoms share the space.", "Our own script averages the atoms' charges, and gives any maximum of the density on a bond between two like atoms of a non-metal or metalloid to those atoms.", "The remaining notes are on the crystal's structure and ground state.", "In a crystal of molecules, the gap in r²SCAN+rVV10 was typically 35 to 45% narrower than by G₀W₀ in our tests."], "values": {"mean_charges_e": {"C": 0.76, "H": 0.23, "O": -1.19, "F": -0.68}, "charges_of_unlike_sites_e": {"C1": 0.0, "C2": 0.57, "C3": 0.51, "C4": 1.84, "C5": 0.01, "C6": 0.59, "C7": 1.83, "H1": 0.08, "H2": 0.03, "H3": 0.08, "H4": 0.05, "H5": 0.06, "H6": 0.63, "H7": 0.05, "H8": 0.65, "H9": 0.64, "H10": 0.03}, "mean_basin_volumes_Å3": {"C": 5.8, "H": 4.8, "O": 15.6, "F": 14.9}}, "structure": {"cell": {"a": 4.65, "b": 9.581, "c": 10.66, "beta": 99.55}, "sites": [["C", "2a", 0.0274, 0, 0.2407], ["C", "2a", 0.0808, 0.5904, 0.8748], ["C", "2a", 0.127, 0.8562, 0.2048], ["C", "2a", 0.2007, 0.7276, 0.833], ["C", "2a", 0.2672, 0.7767, 0.3222], ["C", "2a", 0.3224, 0.6238, 0.2953], ["C", "2a", 0.4909, 0.5542, 0.4136], ["H", "2a", 0.0982, 0.1159, 0.0739], ["H", "2a", 0.1471, 0.4872, 0.7029], ["H", "2a", 0.1166, 0.5671, 0.2718], ["H", "2a", 0.1292, 0.7824, 0.3957], ["H", "2a", 0.2078, 0.0534, 0.3001], ["H", "2a", 0.2262, 0.3415, 0.9194], ["H", "2a", 0.2845, 0.8683, 0.1398], ["H", "2a", 0.3412, 0.5567, 0.0416], ["H", "2a", 0.3661, 0.1724, 0.8061], ["H", "2a", 0.4735, 0.8278, 0.3605], ["O", "2a", 0.1158, 0.2762, 0.859], ["O", "2a", 0.3085, 0.5193, 0.9543], ["O", "2a", 0.4782, 0.6023, 0.1941], ["F", "2a", 0.0035, 0.3018, 0.2426], ["F", "2a", 0.2408, 0.111, 0.5537], ["F", "2a", 0.3041, 0.8088, 0.9341], ["F", "2a", 0.3543, 0.5685, 0.515], ["F", "2a", 0.4233, 0.7064, 0.7696], ["F", "2a", 0.4709, 0.9176, 0.6034]], "relaxed_in": "r²SCAN+rVV10", "starting_structure": "a measured one from the Crystallography Open Database"}, "ground_state": {"method": "r²SCAN+rVV10", "program": "our DFT code", "energy_above_hull_meV_per_atom": 218, "magnetic_order": "none"}, "notes_on_the_results": {"notes": ["The basins leave out 4% of the cell, where the density is under 0.001 electrons per bohr³.", "The remaining notes are on the crystal's structure and ground state.", "Its volume ends 9% smaller than in the measured structure from which it began. The calculation leaves out thermal and zero-point expansion."]}, "run_times": {"this_property": ["Our DFT code, r²SCAN+rVV10 single point with Bader charges (52 atoms, 84 k-points): 34 s on 16 vCPUs (AMD EPYC)."]}}